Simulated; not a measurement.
{"formula": "Sr2MgBiSb", "space_group": "Cmc2_1", "property": "point defect", "of": {"defect": "Li on Mg's site"}, "method": {"name": "r²SCAN+rVV10 supercell at one k-point, searched from several starting structures in PBEsol, corrected for its size, and set against HSE06's band edges", "program": "VASP 6.6.1, with our DFT code for the band edges and the permittivity, and pydefect 0.10.1 for the correction", "known_error": "Twenty-four acceptors' levels were 0.26 eV from measured ones on average, and mostly too deep; formation energies were 0.5 eV off for Schottky and Frenkel pairs, nearly all in halides, and a like calculation of neutral oxygen vacancies was 0.8 eV off."}, "notes": ["Charges from +1 to −1 were calculated, in a supercell of 50 atoms whose images lie 12.2 Å apart. There, at one mean-value k-point, away from Γ, VASP relaxed eight defect structures with PBEsol, and then, with r²SCAN+rVV10, the best at each charge that the defect held. A relaxation stops, often at its first step in the second functional, once it is predicted to gain under 4 meV more in the first or 8 meV in the second, and that gain is counted. One that runs out of steps may have up to 50 meV left. The size correction (after Kumagai and Oba) uses a static permittivity of 14.9 to 15.8 by axis.", "Only the nearest neighbours are listed, so longer bonds may be left out.", "The remaining notes are on the crystal's structure and ground state.", "Without spin–orbit coupling, the gap in r²SCAN+rVV10 of a compound of Pb, Bi or Po can be far wider than the real one, as it is in PbTe and Bi₂Te₃.", "With spin–orbit coupling a gap in r²SCAN+rVV10 is usually too narrow, so it needn't be nearer the real one than the gap without."], "structure": {"cell": {"a": 4.822, "b": 18.128, "c": 7.845}, "sites": [["Sr", "4a", 0, 0.0262, 0], ["Sr", "4a", 0, 0.1993, 0.3149], ["Mg", "4a", 0, 0.4051, 0.1557], ["Bi", "4a", 0, 0.173, 0.7501], ["Sb", "4a", 0, 0.4371, 0.7875]], "relaxed_in": "r²SCAN+rVV10", "starting_structure": "a calculated one from the Open Quantum Materials Database"}, "values": {"host_band_gap_eV": 1.18, "stable_charges": [0, -1], "transition_levels": [{"charges": "0/-1", "above_valence_band_eV": 0.03, "below_conduction_band_eV": 1.15, "kind": "shallow acceptor"}], "formation_energy_with_fermi_level_at_valence_band_top_eV": {"0": 0.76, "-1": 0.79}, "formation_energy_with_fermi_level_in_mid_gap_eV": 0.2, "growth_for_these_energies": {"favours_the_defect": "most", "chemical_potentials_from_elements_at_0_K_eV": {"Li": -0.98, "Mg": -0.73}, "in_equilibrium_with": ["solid Sr₁₁Bi₁₀ from the Materials Project", "solid LiSrSb from the Materials Project", "solid SrMg₂Sb₂ from the Materials Project"]}}, "ground_state": {"method": "r²SCAN+rVV10", "program": "our DFT code", "energy_above_hull_meV_per_atom": 0, "magnetic_order": "none"}, "notes_on_the_results": {"notes": ["Aligned by the mean electrostatic potential, HSE06's valence-band top lies 0.15 eV below r²SCAN+rVV10's, and its conduction-band bottom 0.04 eV above r²SCAN+rVV10's, whose gap is 0.98 eV with the supercell's settings. These values leave out spin–orbit coupling, which narrows the ground state's gap by 0.34 eV. Unless it is said below, a deep level stays put while those edges move, so its depth changes by that edge's shift.", "The level (0/−1) is shallow: no deeper state of its hole was found by a search that began in PBEsol, and a hydrogen-like model with a calculated band mass of 0.44 free-electron masses binds it by roughly 0.025 eV.", "At a charge of −1, it has 2 Bi at 2.88 Å, 2 Sb at 2.96 to 3.10 Å and 2 Sr at 3.39 Å, where Mg had 2 Bi at 2.89 Å, 2 Sb at 2.95 to 3.04 Å and 2 Sr at 3.48 Å.", "With the Fermi level less than 0.39 eV below the conduction-band bottom its energy is below zero, so it would form until it had pushed the Fermi level back."]}, "run_times": {"this_property": ["Our DFT code, r²SCAN single point, 2 runs (10 atoms): 14 s (36 k-points) and 28 s (144 k-points) on 4 vCPUs (AMD EPYC).", "Our DFT code, r²SCAN single point with band energies, 2 runs (10 atoms, 36 k-points): 17 s (bands at 17 k-points) and 34 s (bands at 62 k-points) on 4 vCPUs (AMD EPYC).", "Our DFT code, HSE06 single point with band energies (10 atoms, 48 k-points, bands at 1 k-point): 2.0 min on 16 vCPUs (AMD EPYC).", "Our DFT code, r²SCAN single point with band energies (10 atoms, 48 k-points, bands at 4 k-points): 8 s on 4 vCPUs (AMD EPYC).", "Our DFT code, r²SCAN DFPT Γ-point phonons, permittivity and Born charges with their ground state (10 atoms, 80 k-points, 270-point k-mesh for the density and further k-points of its own for the field's response): 1.7 min on 16 vCPUs (AMD EPYC).", "pydefect, finite-size charge corrections, 7 runs: 2 s each on 4 vCPUs, summing to 14 s.", "Its runs, timed or not, include those on the perfect crystal, and any on an element, but not those behind its hull of competing phases."]}}